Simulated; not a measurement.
{"material": "Ruddlesden–Popper Sr₃Zr₂O₇, stress-free", "wanted": "its permittivity, soft modes and gap, as a capacitor's dielectric", "series": ["Ruddlesden–Popper Sr₃M₂O₇, stress-free: M changes", "Ruddlesden–Popper Srₙ₊₁ZrₙO₃ₙ₊₁, stress-free: n changes", "Ruddlesden–Popper A₃Zr₂O₇, stress-free: A changes"], "method": "Plane-wave PAW DFT in VASP 6.6.1 (a patched build, r10), at 0 K and without spin, in a neutral periodic cell, Sr₆Zr₄O₁₄. It has a cutoff of 600 eV, mostly the GW potentials, a correction for Pulay stress, and 16 k-points, moved a quarter of a step off Γ. The learned potential PET-MAD searched for distortions from 34 shaken starts, and PBEsol relaxed its lowest 2 minima and went on from the lowest. Each functional relaxed the atoms and the lattice itself, and went on downhill wherever a vibration at Γ was unstable, alone or with a strain, whose stiffness was taken from the learned potential. So only distortions with this cell's period were tried. Force constants are by central differences: along all 69 directions in PBEsol, and along the soft and polar ones (16 in r²SCAN+rVV10 and 14 in the LDA) in the others, with PBEsol's between the rest. Optical permittivities and Born charges are by perturbation theory, which VASP doesn't have for meta-GGAs. So each permittivity that is labelled r²SCAN+rVV10 has that functional's structure and forces, but PBEsol's optical part and Born charges on that structure. For fields of 1 MV/cm, the atoms are relaxed at fixed strain under the field's forces on their zero-field Born charges, with the symmetry that the field leaves. Gaps are on a finer mesh through Γ. A hybrid's is for the r²SCAN+rVV10 structure, as PBEsol's gap there plus the hybrid's change from it on a coarse mesh. The dielectric-dependent hybrid is PBE0 with its share of exact exchange set to 1 over PBEsol's mean optical permittivity there.", "definitions": "Permittivities are relative and at fixed strain, for one domain with classical ions at 0 K, and have no part from moving walls, hopping defects or carriers. a, b and c are the conventional axes of the ideal Ruddlesden–Popper structure, as this cell deforms them. Where it shears them, values along a, b and c are along the three perpendicular directions that lie nearest to them. A mean is a third of the trace. A numerical range is for every force constant being 0.1 eV/Å² stiffer or softer, and a permittivity is given as over a value where a direction that carries a dipole is too flat to resolve. The permittivity between two fields is the change in electric displacement over the change in field, each applied to the relaxed cell. An axis's soft mode is the lowest transverse vibration that gives at least a tenth of the ions' permittivity along it, or else the one that gives most. Where several give about a tenth, a slight change in the forces can change which that is. A negative frequency is an imaginary one. A polar distortion is one that allows a polarisation which the ions on their ideal sites wouldn't, and may be only a dopant's off-centring. Shifts are from the nearest ideal sites, less the anions' mean shift. Their polarisation has no part from the electrons, and includes that of the atoms that move around a dopant or vacancy, which isn't ferroelectricity. Space groups hold within 0.012 Å, and coordinations are Hoppe's effective ones. A cell's framework is the bonds of the cations on Zr's sites, up to 1.3 times each one's mean length. The cell counts as its phase while it keeps most of the ideal framework's bonds, gains few others, and keeps roughly its shape, so it may be tilted, distorted, or rebuilt around a dopant.", "known_errors": ["Against measurements, where the first method is judged by marks that were set beforehand. In these checks alone, a cell with any polar distortion counts as having a 1/ε of 0, since none of the measured crystals is ferroelectric.", "1/ε of zirconates, hafnates, scandates and like perovskites at room temperature, in r²SCAN+rVV10, PBEsol and the LDA: 22 values are off by a mean 10%, 13% and 11%, or with signs −2.5%, −8% and −2.3% (mark 20%). That passes.", "1/ε between undoped oxides or their axes, in r²SCAN+rVV10, PBEsol and the LDA: 20 changes are off by 23%, 24% and 26% of their mean size (mark 50%); the sign is right in 20, 20 and 20 of 20 (mark 80%). That passes. Scored again afterwards, with each polar cell's own permittivity: 20 changes are off by 24%, 26% and 26% of their mean size; the sign is right in 20, 19 and 20 of 20.", "The permittivity in a field has no check against measurements for such oxides.", "Undoped oxides' soft modes at room temperature, in r²SCAN+rVV10, PBEsol and the LDA: 11 values are off by a mean 17%, 27% and 15%, or with signs −14%, −27% and −9% (mark 15%). That misses.", "Undoped oxides' lattice constants at room temperature, in r²SCAN+rVV10, PBEsol and the LDA: 12 values are off by a mean 0.2%, 0.3% and 1.2%, or with signs −0.2%, −0.3% and −1.2% (mark 0.5%). That passes.", "Undoped oxides' optical permittivity, which for the first method is PBEsol's on its structure, in r²SCAN+rVV10, PBEsol and the LDA: 7 values are off by a mean 15%, 16% and 15%, or with signs 15%, 16% and 15% (mark 10%). That misses.", "Undoped oxides' gaps, mostly optical ones, in HSE06, the dielectric-dependent hybrid, r²SCAN+rVV10, PBEsol and the LDA: 18 values are off by a mean 8%, 6%, 29%, 42% and 40%, or with signs −2.6%, 3.0%, −29%, −42% and −40% (mark 10%); 11 changes are off by 38%, 20%, 38%, 48% and 43% of their mean size (mark 50%); the sign is right in 10, 11, 10, 9 and 10 of 11 (mark 80%). That passes.", "A ferroelectric cell's permittivity is that of one frozen domain. So a dopant or strain that makes it more polar can lower it here, and yet raise it at room temperature, by bringing the Curie point nearer. No such permittivity has a check against measurements.", "A finer k-mesh moved a soft mode's force constant by up to 0.1 eV/Å² in rutile, anatase and SrTiO₃, which is about 3% of a permittivity of 100, and 30% of one of 1,000. Equivalent axes can differ by as much. Four cases were repeated whole on finer meshes, which moved their gaps by under 1%.", "In the first 63 repeats in Quantum ESPRESSO, with other potentials, PBEsol's 1/ε differed by a median 3%. Soft crystals differed more: KTaO₃'s permittivity was about 330 here and 2,500 there, and BaO's 109 and 75.", "The learned potential slightly favours polar forms. Of the first 135 cells that were searched again from another seed, two ended lower, by 1 and 4 meV per formula unit. "], "static_permittivity_along_a_b_c": {"r²SCAN+rVV10": [31.0, 31.0, 18.2], "PBEsol": [32.5, 32.5, 19.1], "LDA": [29.3, 29.3, 18.0]}, "mean_static_permittivity": {"r²SCAN+rVV10": 26.7, "PBEsol": 28.1, "LDA": 25.6}, "principal_static_permittivities": {"r²SCAN+rVV10": [18.2, 26.9, 35.1], "PBEsol": [19.1, 29.0, 36.0], "LDA": [18.0, 26.4, 32.2]}, "optical_permittivity_along_a_b_c": {"PBEsol on the r²SCAN+rVV10 structure": [4.38, 4.38, 4.34], "PBEsol": [4.38, 4.38, 4.32], "LDA": [4.39, 4.39, 4.33]}, "along b (the most polarisable axis in PBEsol)": {"static_permittivity's_numerical_range": {"r²SCAN+rVV10": [30.1, 32.0], "PBEsol": [31.6, 33.5], "LDA": [28.6, 30.1]}, "permittivity_between_fields_of_±1_MV_per_cm": {"r²SCAN+rVV10": 30.9, "PBEsol": 32.4, "LDA": 29.1}, "polarisation_gained_in_each_field_uC_per_cm2": {"r²SCAN+rVV10": [2.62, 2.68], "PBEsol": [2.75, 2.81], "LDA": [2.45, 2.54]}, "energy_stored_in_each_field_J_per_cm3": {"r²SCAN+rVV10": [1.31, 1.33], "PBEsol": [1.36, 1.41], "LDA": [1.22, 1.27]}}, "soft_mode_along_a_b_c_per_cm": {"r²SCAN+rVV10": [133, 133, 158], "PBEsol": [134, 134, 152], "LDA": [144, 144, 159]}, "its_share_of_the_ions'_permittivity": {"r²SCAN+rVV10": [0.21, 0.21, 0.14], "PBEsol": [0.19, 0.19, 0.16], "LDA": [0.16, 0.16, 0.16]}, "the_cell's_lowest_and_highest_optical_vibration_per_cm": {"PBEsol": [82, 766]}, "gap_eV": {"r²SCAN+rVV10": 4.34, "PBEsol": 3.78, "LDA": 3.8, "HSE06": 5.4, "dielectric-dependent hybrid": 5.96}, "dielectric-dependent_hybrid's_share_of_exact_exchange": 0.229, "space_group": {"r²SCAN+rVV10": "Cmc2_1, with a polar distortion", "PBEsol": "Cmc2_1, with a polar distortion", "LDA": "Cmc2_1, with a polar distortion"}, "a_b_c_A": {"r²SCAN+rVV10": [4.108, 4.108, 20.886], "PBEsol": [4.103, 4.103, 20.772], "LDA": [4.068, 4.068, 20.583]}, "angles_deg": {"r²SCAN+rVV10": [90.0, 90.0, 90.0], "PBEsol": [90.0, 90.0, 90.1], "LDA": [90.0, 90.0, 90.1]}, "volume_per_formula_unit_A3": {"r²SCAN+rVV10": 176.21, "PBEsol": 174.84, "LDA": 170.29}, "mean_polar_shift_of_Zr_along_a_b_c_A": {"r²SCAN+rVV10": [-0.015, 0.015, 0.0], "PBEsol": [-0.02, 0.02, 0.0], "LDA": [-0.02, 0.02, 0.0]}, "polarisation_of_the_ions'_shifts_by_formal_charges_uC_per_cm2": {"r²SCAN+rVV10": 5.4, "PBEsol": 6.7, "LDA": 7.0}, "mean_angle_at_the_anions_that_join_octahedra_deg": {"r²SCAN+rVV10": 157.4, "PBEsol": 156.6, "LDA": 155.7}, "what_explains_them_in_r²SCAN+rVV10": {"by_element": {"Sr": {"mean_bond_A": 2.618, "shortest_bond_A": 2.432, "coordination": 6.6, "largest_shift_A": 0.22, "mean_PBEsol_born_charge_along_a_b_c_e": [2.41, 2.41, 2.61]}, "Zr": {"mean_bond_A": 2.096, "shortest_bond_A": 2.084, "coordination": 6.0, "largest_shift_A": 0.07, "mean_PBEsol_born_charge_along_a_b_c_e": [5.85, 5.85, 5.34]}, "O": {"largest_shift_A": 0.46, "mean_PBEsol_born_charge_along_a_b_c_e": [-2.71, -2.71, -2.64]}}, "framework's_bonds": {"ideal": 24, "lost": 0, "new": 0}, "valence_edge": {"over_the_mean_potential_at_the_oxygen_cores_eV": 121.41, "elements'_shares": {"O": 0.95}}, "conduction_edge": {"over_the_mean_potential_at_the_oxygen_cores_eV": 125.74, "elements'_shares": {"Zr": 0.86, "Sr": 0.09, "O": 0.05}}}, "r²SCAN+rVV10_structure": {"cell_A": [[4.109, 4.109, 0.0], [4.106, -4.106, 0.0], [-2.055, -2.055, -10.443]], "fractional_positions": {"Sr": "0.1785 0.4731 0.3777; 0.9967 0.5288 0.0000; 0.6992 0.9731 0.3777; 0.3215 0.9731 0.6223; 0.5033 0.0288 0.0000; 0.8008 0.4731 0.6223", "Zr": "0.3997 0.4998 0.8020; 0.1003 0.9998 0.1980; 0.9023 0.9998 0.8020; 0.5977 0.4998 0.1980", "O": "0.1768 0.2128 0.7779; 0.1011 0.7128 0.7779; 0.3647 0.5202 0.6055; 0.3989 0.2128 0.2221; 0.7016 0.2874 0.8308; 0.1353 0.0202 0.3945; 0.7408 0.0202 0.6055; 0.0697 0.9845 0.0000; 0.3232 0.7128 0.2221; 0.6292 0.7874 0.8308; 0.7984 0.7874 0.1692; 0.8708 0.2874 0.1692; 0.7592 0.5202 0.3945; 0.4303 0.4845 0.0000"}}, "run_times": ["a search with the learned potential PET-MAD, 3 runs (16 to 24 atoms): 47 to 92 s each on 16 vCPUs (AMD EPYC, Intel Xeon).", "PBEsol relaxation in VASP, 7 runs (16 to 24 atoms): 110 to 390 s each on 16 vCPUs (AMD EPYC, Intel Xeon).", "PBEsol forces on displaced atoms in VASP, 7 runs (16 to 24 atoms): 356 to 1,195 s each on 16 vCPUs (AMD EPYC, Intel Xeon).", "r²SCAN+rVV10 relaxation in VASP, 3 runs (16 to 24 atoms): 877 to 1,467 s each on 16 vCPUs (AMD EPYC).", "PBEsol permittivity and Born charges by perturbation theory in VASP, 4 runs (16 to 24 atoms): 721 to 1,077 s each on 16 vCPUs (AMD EPYC).", "r²SCAN+rVV10 forces on displaced atoms in VASP, 8 runs (16 to 24 atoms): 724 to 1,672 s each on 16 vCPUs (AMD EPYC, Intel Xeon).", "r²SCAN+rVV10 relaxation under constant forces in VASP, 2 runs (24 atoms): 1,010 to 1,111 s each on 16 vCPUs (Intel Xeon).", "r²SCAN+rVV10 levels on a fine mesh in VASP (24 atoms): 354 s on 16 vCPUs (AMD EPYC).", "PBEsol relaxation under constant forces in VASP, 2 runs (24 atoms): 256 to 343 s each on 16 vCPUs (AMD EPYC, Intel Xeon).", "PBEsol levels on a fine mesh in VASP, 4 runs (16 to 24 atoms): 141 to 223 s each on 16 vCPUs (AMD EPYC, Intel Xeon).", "LDA relaxation in VASP, 3 runs (16 to 24 atoms): 265 to 420 s each on 16 vCPUs (AMD EPYC).", "LDA forces on displaced atoms in VASP, 5 runs (16 to 24 atoms): 158 to 689 s each on 16 vCPUs (AMD EPYC, Intel Xeon).", "LDA permittivity and Born charges by perturbation theory in VASP (24 atoms): 1,050 s on 16 vCPUs (AMD EPYC).", "LDA relaxation under constant forces in VASP, 2 runs (24 atoms): 309 to 315 s each on 16 vCPUs (AMD EPYC).", "LDA levels on a fine mesh in VASP (24 atoms): 172 s on 16 vCPUs (AMD EPYC).", "HSE06 single point in VASP, 3 runs (16 to 24 atoms): 338 to 872 s each on 32 vCPUs (AMD EPYC).", "dielectric-dependent hybrid single point in VASP (24 atoms): 605 s on 32 vCPUs (AMD EPYC)."]}